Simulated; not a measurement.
{"formula": "VWO4", "space_group": "I4_1md", "property": "effective masses", "method": {"name": "r²SCAN+U without spin–orbit coupling or phonons, as the bare bands' conductivity masses, averaged over each edge's carriers at 300 K", "program": "The DFT code and BoltzTraP2 26.3.1", "known_error": "We have no test on magnets, whose masses depend strongly on the functional and the U."}, "notes": ["A carrier's mass is the harmonic mean over directions.", "The distance to the next band is the least at one k-point, among the states within 0.1 eV of the edge.", "A density-of-states mass is that of one band with both spins which would hold as many carriers.", "Spin–orbit coupling on its heavy atoms can change the masses markedly.", "The moments are held in their order, which a real crystal may have lost at 300 K. Another order, even of nearly the same energy, can halve or double a heavy mass.", "These masses can depend strongly on the U, and with the same U two codes differed by a quarter in one of our tests. Real carriers in such a crystal may hop as small polarons, which are left out.", "Coordinates of k are in the reciprocal axes of the conventional cell.", "The remaining notes are on the crystal's structure and ground state.", "The gap in r²SCAN+U may be too narrow, but a U on Mo or W can also open a gap in a crystal that is really a metal.", "The magnetic orders were compared without spin–orbit coupling, which is strong on W, and can change which is lowest.", "r²SCAN+U can choose the wrong magnetic order, or give one to a crystal that really has none."], "caution": "Some of these results are doubtful; see the notes after them.", "values": {"electron_mass_mₑ": 2.0, "electron_masses_by_direction_mₑ": {"in the ab plane": 1.5, "along c": 6.0}, "electron_density_of_states_mass_mₑ": 3.9, "effective_density_of_conduction_states_at_300_K_per_cm3": 1.9e+20, "conduction_bottom_at": "zone-boundary point k = (0.5, 0, 0.5)", "distance_to_the_next_conduction_band_of_its_spin_eV": 0.42, "distance_to_the_conduction_bottom_of_the_other_spin_eV": 0.89, "hole_mass_mₑ": 2.2, "hole_masses_by_direction_mₑ": {"in the ab plane": 1.7, "along c": 4.8}, "hole_density_of_states_mass_mₑ": 4.9, "effective_density_of_valence_states_at_300_K_per_cm3": 2.8e+20, "valence_top_at": "zone-boundary point k = (0.5, 0, 0.5)", "distance_to_the_next_valence_band_of_its_spin_eV": 0.0, "distance_to_the_valence_top_of_the_other_spin_eV": 1.98}, "structure": {"cell": {"a": 6.457, "c": 6.288}, "sites": [["V", "4a", 0, 0, 0], ["W", "4a", 0, 0, 0.4857], ["O", "8b", 0, 0.2037, 0.7487], ["O", "8b", 0, 0.194, 0.2487]], "relaxed_in": "r²SCAN+U (U = 1 eV on V and 3 eV on W)", "starting_structure": "a calculated one from the Alexandria database"}, "ground_state": {"method": "r²SCAN+U", "program": "dft", "energy_above_hull_meV_per_atom": 22, "magnetic_order": "ferromagnetic"}, "notes_on_the_results": {"notes": ["The real crystal may be a metal, without these band edges.", "The remaining notes are on the crystal's structure and ground state.", "The crystal lies 22 meV per atom above another structure of this formula, one built by analogy with a form of CrWO₄, in space group Cmmm.", "The gap depends on the magnetic order: on the k-points of the final runs in r²SCAN+U, an order with opposed spins at +3.9 meV per V or W atom has a gap about 0.5 eV wider than the given order's."]}, "run_times": {"this_property": ["r²SCAN+U single point with band energies, 5 runs (12 atoms, 256 k-points, spin-polarised): from 12 s (bands at 59 k-points) to 28 s (bands at 258 k-points) on 16 vCPUs (AMD EPYC), summing to 1.8 min.", "r²SCAN+U single point with band energies (12 atoms, 256 k-points, bands at 30 k-points, spin-polarised): 23 s on 4 vCPUs (AMD EPYC).", "BoltzTraP2, band interpolation and Boltzmann transport (12 atoms, 6 bands, 591 irreducible k-points): 40 s on 4 vCPUs (AMD EPYC).", "Together these used 33 vCPU-minutes."]}}